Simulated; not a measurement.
{"formula": "Fe6RhPt", "space_group": "P4/mmm", "property": "optical response and colour of a metal", "method": {"name": "r²SCAN", "program": "dft", "known_error": "In our tests on 21 metals, its reflectance near 633 nm missed the measured one by 4 percentage points in the median, but by 19 to 28 in copper, TiN and AuAl₂, and in an earlier test by 38 in VN."}, "notes": ["The spectrum is that of independent particles, without local fields or spin–orbit coupling. The free electrons' damping isn't calculated, but taken as 0.1 eV. The transitions between bands are smeared by 0.1 eV, and their lifetimes, which would smooth peaks and dips, are left out.", "A reflectance is a flat surface's at normal incidence, and the colour is that of its mirror reflection in daylight. They and ε are means over polarisations. The film is free-standing and has that mean ε, and the sunlight is AM1.5G. The sphere is far smaller than the wavelength, and a value for a range is a mean over photon energy. The dip is the lowest clear local minimum from 390 to 750 nm, and its place is only rough.", "These are the figures of the magnetic order that is given, and can change much with that order. The plasma energy and colour can be far off if the moments are false.", "The lowest plasmon is taken as the first energy at which ε₁ rises through zero with an ε₂ under 2, or under 5 if that zero is sharp.", "The remaining notes are on the crystal's structure and ground state.", "r²SCAN puts the magnetic metals Cr, Fe and Co too low in energy beside many of their compounds, so one that has been made can seem unstable, most of all where that element is among its competing phases.", "The magnetic orders were compared without spin–orbit coupling, which is strong on Rh, and can change which is lowest.", "r²SCAN can give a metal moments that are too large, or that the real one lacks, and can choose the wrong order."], "caution": "The crystal's structure or ground state is in some doubt; see the notes after the results.", "values": {"unscreened_plasma_energy_of_free_electrons_eV": 5.58, "least_unscreened_plasma_energy_over_polarisations_eV": 5.5, "polarisation_of_plasmon_and_onset": "none, as they are those of the mean ε", "lowest_plasmon_eV": null, "interband_onset_eV": null, "reflectance_percent": {"450 nm": 52, "550 nm": 56, "633 nm": 59, "650 nm": 59}, "permittivity_at_633_nm": {"ε1": -4.4, "ε2": 21}, "dip_in_reflectance": {"wavelength_nm": 390, "reflectance_percent": 52}, "interband_ε2": {"0.5 eV": 91, "0.75 eV": 49, "1 eV": 29, "1.25 eV": 25, "1.5 eV": 22, "2 eV": 20, "3 eV": 16, "5 eV": 6.7}, "plasmonic_quality_−ε1/ε2_at_633_nm": 0.21, "colour_CIELAB": {"L*": 80, "a*": 0, "b*": 4, "C*": 4}, "sunlight_absorbed_by_an_opaque_piece_percent": 36, "daylight_through_a_10_nm_film_percent": 23, "width_of_hyperbolic_range_eV": 0.0, "absorption_of_a_small_sphere_in_water_um2_per_um3": {"400 to 700 nm": 15, "700 to 1350 nm": 5.1}, "mean_interband_ε2_from_800_to_2500_nm": 39}, "structure": {"cell": {"a": 5.888, "c": 2.957}, "sites": [["Fe", "2e", 0, 0.5, 0.5], ["Fe", "4j", 0.247, 0.247, 0], ["Rh", "1b", 0, 0, 0.5], ["Pt", "1d", 0.5, 0.5, 0.5]], "relaxed_in": "r²SCAN", "starting_structure": "a calculated one from the Alexandria database"}, "ground_state": {"method": "r²SCAN", "program": "dft", "energy_above_hull_meV_per_atom": 26, "magnetic_order": "ferromagnetic"}, "notes_on_the_results": {"notes": ["The free electrons' plasma energy is 5.58 eV (5.5 across c and 5.7 along c). The mean ε₁ first rises through zero at 8.48 eV, but with an ε₂ of 2.7 that is too damped to count as a plasmon. With such a loss a zero counts only if its width is under a fifth of its energy, and this one's width is 4.77 eV. The mean ε has no plasmon up to 24 eV.", "The mean ε₂ of the transitions between bands is already over 1 at 0.3 eV, the lowest energy that is looked at, so no onset is given.", "At 633 nm, depending on the polarisation, it reflects 57% across c and 62% along c, a contrast of 5 points.", "The absorption of a small sphere of it in water has no strong, clear peak between 0.5 and 5 eV, but rises to 79 μm² per μm³ by 5 eV. The sphere's plasmon needs ε₁ near −3.5 and a small ε₂.", "The remaining notes are on the crystal's structure and ground state.", "Another structure of this formula, one built by analogy with a form of Mn₆RhPt, in space group P4/mmm too but with its atoms arranged differently, lies 7 meV per atom below the crystal."]}, "run_times": {"this_property": ["r²SCAN single point with independent-particle optics (8 atoms, 792 k-points, 396-point k-mesh for the optics, 151 bands, k·p interpolation between the k-points, spin-polarised): 4.2 min on 4 vCPUs (AMD EPYC)."]}}